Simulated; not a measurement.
{"formula": "GaP", "space_group": "F-43m", "property": "a dopant's or impurity's charge states, levels and formation energy", "of": {"defect": "interstitial Al"}, "series": ["Guests between the atoms in GaP (F-43m)", "Al between the atoms in different crystals"], "results": {"r²SCAN": {"method": {"name": "r²SCAN supercell at one k-point, searched from several starting structures in PBEsol, with more supplied afterwards, corrected for its size, and set against HSE06's band edges, with the energies of the states that are stable or nearly so from a larger supercell of 128 atoms", "program": "VASP 6.6.1 for the supercells and the alignment of the band edges, and our DFT code for the host's permittivities, gap in HSE06 and competing phases, with our own scripts for the search, the relaxations and the size correction", "known_error": "As it's run here, against 10 measured levels of interstitials (all in Si or Ge), this method was 0.08 eV off on average, or 7% of the gap (18% at worst), where guessing mid-gap is 27% off. Any that it didn't find in the gap (2) count as at its edge. That passed our mark. The tests of the method as it's run here weren't blind: the calculation, and our rules for which values count, were refined after results on those cases had been seen, though nothing was fitted to them. Formation energies were checked only for 8 interstitial 3d metals in Si, and were 0.43 eV (16%) from measured ones on average, and mostly too low.", "formation_energies": "They are VASP's, all shifted by under 0.01 eV, which is our DFT code's difference from it on single points at a charge of +1, each with its own elements. That is because VASP's PAW files here are lighter."}, "values": {"host_band_gap_in_HSE06_eV": 2.26, "stable_charges": [3, 1, -1], "transition_levels": [{"charges": "+3/+1", "above_valence_band_eV": 0.57, "below_conduction_band_eV": 1.69}, {"charges": "+1/-1", "above_valence_band_eV": 1.75, "below_conduction_band_eV": 0.51}], "formation_energy_with_fermi_level_at_valence_band_top_eV": {"+3": 1.19, "+2": 1.88, "+1": 2.33, "0": 4.24, "-1": 5.82}, "formation_energy_with_fermi_level_in_mid_gap_eV": 3.46, "growth_for_these_energies": {"favours_the_defect": "most", "chemical_potentials_from_elements_at_0_K_eV": {"Al": -0.44}, "in_equilibrium_with": ["elemental Ga", "solid AlP from the Materials Project"]}, "capture_of_a_carrier": {"charge_before": 3, "captures": "electron", "zero_phonon_line_eV": 1.57, "relaxation_energy_eV": 0.07, "mean_phonon_energy_meV": null, "huang_rhys_factor": null, "classical_barrier_to_nonradiative_capture_eV": null, "emission_peak_if_radiative_eV": 1.5, "emission_width_at_300_K_eV": 0.14}}, "bader_charges": {"method": "Bader's partition of r²SCAN's density in our DFT code, on VASP's structures and spins, in units of e. They are usually much smaller than formal charges.", "by_the_cell's_charge": {"+3": {"guest": 2.28, "nearest_neighbours": [{"element": "P", "count": 4, "mean_charge": -1.28, "in_the_perfect_crystal": -0.92}]}, "+1": {"guest": 2.21, "nearest_neighbours": [{"element": "Ga", "count": 1, "mean_charge": 0.31, "in_the_perfect_crystal": 0.92}, {"element": "P", "count": 4, "mean_charge": -1.21, "in_the_perfect_crystal": -0.92}]}, "−1": {"guest": 2.22, "nearest_neighbours": [{"element": "Ga", "count": 1, "mean_charge": 0.27, "in_the_perfect_crystal": 0.92}, {"element": "P", "count": 4, "mean_charge": -1.24, "in_the_perfect_crystal": -0.92}]}}}, "second_code": {"method": "Our DFT code repeated the stable states in r²SCAN as single points on VASP's structures and spins, with its own PAW files and its own energies of the elements. It then searched each for a lower electronic state, with the spin free and the atoms held. The structures, the band edges, any change in a larger supercell and any hydrogen-like estimate are taken from the first calculation, so those aren't checked.", "levels_above_valence_band": {"(+3/+1)": {"VASP_eV": 0.57, "dft_eV": 0.59, "difference_as_percent_of_the_gap": 0.7}, "(+1/−1)": {"VASP_eV": 1.75, "dft_eV": 1.74, "difference_as_percent_of_the_gap": -0.1}}, "formation_energy_from_the_elements_in_mid_gap": {"VASP_eV": 3.02, "dft_eV": 3.02, "difference_as_percent": 0.0}, "search_by_charge": {"+3": "It found no state more than 0.05 eV lower.", "+1": "It found no state more than 0.05 eV lower.", "−1": "It found no state more than 0.05 eV lower."}}}, "HSE06": {"method": {"name": "HSE06 supercell at one k-point, with the atoms relaxed from where r²SCAN left them after a search in PBEsol, and from the structures that were supplied afterwards, and corrected for its size, with r²SCAN's changes of energy in a larger supercell of 128 atoms", "program": "Our DFT code, after the semilocal runs in VASP 6.6.1, with our own scripts for the search, the relaxations and the size correction", "known_error": "As it's run here, against 9 measured levels of interstitials (all in Si or Ge), this method was 0.13 eV off on average, or 12% of the gap (28% at worst), where guessing mid-gap is 26% off. Any that it didn't find in the gap (2) count as at its edge. That missed our pass mark, since it lacked over a fifth of the levels. It gave no value for 1 more. The tests of the method as it's run here weren't blind: the calculation, and our rules for which values count, were refined after results on those cases had been seen, though nothing was fitted to them."}, "values": {"host_band_gap_eV": 2.26, "stable_charges": [3, 1, -1], "transition_levels": [{"charges": "+3/+1", "above_valence_band_eV": 0.64, "below_conduction_band_eV": 1.62}, {"charges": "+1/-1", "above_valence_band_eV": 1.79, "below_conduction_band_eV": 0.47}]}}, "DD-RSH-CAM": {"method": {"name": "DD-RSH-CAM supercell at one k-point, with the atoms relaxed from where r²SCAN left them after a search in PBEsol, and from the structures that were supplied afterwards, and corrected for its size, with r²SCAN's changes of energy in a larger supercell of 128 atoms", "program": "Our DFT code, after the semilocal runs in VASP 6.6.1, with our own scripts for the search, the relaxations and the size correction", "known_error": "As it's run here, against 9 measured levels of interstitials (all in Si or Ge), this method was 0.23 eV off on average, or 20% of the gap (54% at worst), and mostly too high, where guessing mid-gap is 26% off. Any that it didn't find in the gap (2) count as at its edge. That missed our pass mark, since it lacked over a fifth of the levels. It gave no value for 1 more. The tests of the method as it's run here weren't blind: the calculation, and our rules for which values count, were refined after results on those cases had been seen, though nothing was fitted to them."}, "values": {"host_band_gap_eV": 2.31, "stable_charges": [3, 1, -1], "further_charges_may_be_stable": true, "transition_levels": [{"charges": "+3/+1", "above_valence_band_eV": 0.72, "below_conduction_band_eV": 1.59}, {"charges": "+1/-1", "above_valence_band_eV": 1.85, "below_conduction_band_eV": 0.46}]}}}, "agreement": "The functionals r²SCAN, HSE06 and DD-RSH-CAM agree that this defect can turn positive (a donor level) or negative (an acceptor level), and that it is stable at a charge of +3, +1 and −1. A level counts here however deep it is, and needn't dope the crystal. Further charges may be stable in DD-RSH-CAM. Of the levels that can be compared, (+3/+1) differs most: r²SCAN, HSE06 and DD-RSH-CAM put it 25%, 28% and 31% of the way up their gaps, and differ by 6% of the gap. These results aren't independent: they share the structures that were supplied, the hybrids otherwise start from r²SCAN's structures and spins, or from each other's, and try no other charge, and r²SCAN takes HSE06's band edges.", "formation_energy_from_the_elements_in_mid_gap": {"about": "The guest comes from its element at 0 K, and any atom that it replaces returns to its own, so no compound limits their chemical potentials. The Fermi level is in the middle of HSE06's gap, and each method has its own lowest charge there. The elements have r²SCAN's structures and magnetic orders in each method, but for weak moments and moves worth under 0.05 eV, and any change that r²SCAN found in a larger supercell is added in each. Unless it's noted otherwise, the r²SCAN and rev-vdW-DF2 values are VASP's, shifted by our DFT code's difference from it on single points in r²SCAN. The HSE06 value comes from the same code and supercells as its levels, with no dispersion forces. The rev-vdW-DF2 value comes from single points in VASP on r²SCAN's structures and spins, at each charge within 0.5 eV of the lowest in r²SCAN. HSE06's and rev-vdW-DF2's formation energies haven't been checked against measurements.", "r²SCAN": {"program": "VASP, shifted towards our DFT code", "charge": 1, "energy_eV": 3.02}, "HSE06": {"program": "our DFT code", "charge": 1, "energy_eV": 3.04, "by_charge_with_fermi_level_at_valence_band_top_eV": {"+3": 0.63, "+1": 1.92, "−1": 5.5}}, "rev-vdW-DF2": {"program": "VASP, shifted towards our DFT code", "charge": 1, "energy_eV": 2.69}, "agreement": {"on_the_sign": "they agree", "spread_eV": 0.35, "spread_as_percent_of_the_mean_size": 12}}, "explaining_quantities": {"about": "These are for the first supercell, and the charges that came out stable, except those whose energy is only an estimate. Each functional relaxes from the last one's structure, and stops once it's predicted to gain under 8 meV more (16 in r²SCAN, after its first step), so distances may be a few hundredths of an Å off its own minimum, or still the last one's. One k-point can split bonds that should be equal, by as much as 6% for a soft centre in a narrow gap, and so a splitting of that size doesn't show a real distortion. A guest's move off its site may be false too. Orbitals are Kohn–Sham ones at the supercell's one k-point, which misses the band edges, and count from that functional's own valence-band top with no correction for the cell's charge, so they aren't transition levels. The nearest atoms needn't all be bonded.", "host_band_edges_on_r²SCAN's_structure_with_the_mean_potentials_aligned": {"r²SCAN": {"valence_band_top_eV": 0.0, "conduction_band_bottom_eV": 1.85}, "HSE06": {"valence_band_top_eV": -0.25, "conduction_band_bottom_eV": 2.01}}, "host_static_permittivity_in_r²SCAN_principal_values": [11.4, 11.4, 11.4], "r²SCAN": {"moments_and_shares": "within VASP's atomic spheres", "by_charge": {"+3": {"nearest_atoms_Å": {"P": [2.34, 2.35, 2.37, 2.37], "Ga": [2.87, 2.88, 2.88, 2.88, 2.88, 2.89]}, "largest_move_of_a_host_atom_Å": 0.16, "the_cell's_moment_μB": 0, "highest_filled_orbital": {"eV": -0.26, "percent_on_the_guest": 0}, "lowest_empty_orbital": {"eV": 0.98, "percent_on_the_guest": 21}}, "+1": {"nearest_atoms_Å": {"P": [2.31, 2.41, 2.42, 2.42], "Ga": [2.52]}, "largest_move_of_a_host_atom_Å": 2.44, "the_cell's_moment_μB": 0, "highest_filled_orbital": {"eV": 0.25, "percent_on_the_guest": 1}, "lowest_empty_orbital": {"eV": 2.1, "percent_on_the_guest": 1}}, "-1": {"nearest_atoms_Å": {"P": [2.35, 2.36, 2.37, 2.4], "Ga": [2.62]}, "largest_move_of_a_host_atom_Å": 2.78, "the_cell's_moment_μB": 0, "highest_filled_orbital": {"eV": 0.87, "percent_on_the_guest": 1}, "lowest_empty_orbital": {"eV": 2.18, "percent_on_the_guest": 1}}}}, "HSE06": {"moments_and_shares": "Hirshfeld's and Voronoi's, in our DFT code", "by_charge": {"+3": {"nearest_atoms_Å": {"P": [2.36, 2.35, 2.37, 2.38], "Ga": [2.87, 2.88, 2.88, 2.88, 2.88, 2.89]}, "largest_move_of_a_host_atom_Å": 0.16, "the_cell's_moment_μB": 0, "highest_filled_orbital": {"eV": -0.32, "percent_on_the_guest": 0}, "lowest_empty_orbital": {"eV": 1.45, "percent_on_the_guest": 18}}, "+1": {"nearest_atoms_Å": {"P": [2.31, 2.41, 2.41, 2.42], "Ga": [2.54]}, "largest_move_of_a_host_atom_Å": 2.44, "the_cell's_moment_μB": 0, "highest_filled_orbital": {"eV": 0.37, "percent_on_the_guest": 4}, "lowest_empty_orbital": {"eV": 2.54, "percent_on_the_guest": 2}}, "-1": {"nearest_atoms_Å": {"P": [2.35, 2.36, 2.37, 2.39], "Ga": [2.62]}, "largest_move_of_a_host_atom_Å": 2.78, "the_cell's_moment_μB": 0, "highest_filled_orbital": {"eV": 1.0, "percent_on_the_guest": 2}, "lowest_empty_orbital": {"eV": 2.6, "percent_on_the_guest": 3}}}}, "DD-RSH-CAM": {"moments_and_shares": "Hirshfeld's and Voronoi's, in our DFT code", "by_charge": {"+3": {"nearest_atoms_Å": {"P": [2.35, 2.35, 2.37, 2.37], "Ga": [2.87, 2.88, 2.88, 2.88, 2.88, 2.89]}, "largest_move_of_a_host_atom_Å": 0.16, "the_cell's_moment_μB": 0, "highest_filled_orbital": {"eV": -0.31, "percent_on_the_guest": 0}, "lowest_empty_orbital": {"eV": 1.55, "percent_on_the_guest": 18}}, "+1": {"nearest_atoms_Å": {"P": [2.3, 2.4, 2.4, 2.41], "Ga": [2.54]}, "largest_move_of_a_host_atom_Å": 2.44, "the_cell's_moment_μB": 0, "highest_filled_orbital": {"eV": 0.44, "percent_on_the_guest": 4}, "lowest_empty_orbital": {"eV": 2.61, "percent_on_the_guest": 3}}, "-1": {"nearest_atoms_Å": {"P": [2.34, 2.35, 2.37, 2.38], "Ga": [2.63]}, "largest_move_of_a_host_atom_Å": 2.78, "the_cell's_moment_μB": 0, "highest_filled_orbital": {"eV": 1.0, "percent_on_the_guest": 2}, "lowest_empty_orbital": {"eV": 2.67, "percent_on_the_guest": 3}}}}}, "structure": {"host": {"relaxed_in": "r²SCAN", "relaxed_by": "our DFT code", "cell": {"a": 5.452}, "sites": [["Ga", "4a", 0, 0, 0], ["P", "4c", 0.25, 0.25, 0.25]], "starting_structure": "a measured one from the Crystallography Open Database"}, "defect_in_r²SCAN": {"supercell_vectors_Å": [[-8.178, 0.0, 8.178], [0.0, 8.178, 8.178], [-8.178, 8.178, 0.0]], "the_16_nearest_atoms_from_the_guest_by_charge_Å": {"+3": [["P", -1.36, 1.34, 1.36], ["P", 1.36, 1.34, -1.36], ["P", -1.36, -1.38, -1.36], ["P", 1.36, -1.38, 1.36], ["Ga", 0.0, 2.87, 0.0], ["Ga", 0.0, -0.01, 2.88], ["Ga", -2.88, 0.0, -0.01], ["Ga", 2.88, -0.01, 0.0], ["Ga", 0.0, -0.01, -2.88], ["Ga", 0.0, -2.89, 0.0], ["P", 1.39, 4.09, 1.39], ["P", -1.39, 4.1, -1.39], ["P", -4.1, -1.39, 1.38], ["P", 1.39, 1.37, 4.11], ["P", 4.11, 1.37, 1.39], ["P", -1.38, -1.4, 4.11]], "+1": [["P", 1.35, -1.32, -1.34], ["P", -1.38, 1.42, -1.37], ["P", 1.37, 1.42, 1.39], ["P", -1.42, -1.36, 1.42], ["Ga", -1.45, 1.42, 1.48], ["Ga", -0.06, -2.64, -2.67], ["Ga", 2.67, -2.65, 0.06], ["Ga", 2.67, 0.09, -2.67], ["Ga", -0.03, -2.69, 2.78], ["Ga", -2.79, -2.69, 0.03], ["Ga", 2.71, 0.06, 2.77], ["Ga", -2.77, 0.06, -2.71], ["Ga", -0.02, 2.79, -2.72], ["Ga", 2.71, 2.8, 0.02], ["Ga", -2.84, 2.87, -0.09], ["Ga", 0.1, 2.89, 2.86]], "-1": [["P", 1.28, -1.31, -1.48], ["P", 1.26, 1.52, 1.3], ["P", -1.6, -1.21, 1.27], ["P", -1.41, 1.39, -1.36], ["Ga", 0.79, -1.83, 1.7], ["Ga", 2.67, 0.15, 2.61], ["Ga", 2.66, -2.72, -0.15], ["Ga", 2.58, 0.08, -2.82], ["Ga", -0.12, -2.62, -2.81], ["Ga", 2.6, 2.86, -0.08], ["Ga", -0.13, 2.84, 2.66], ["Ga", -2.88, -2.64, -0.07], ["Ga", -0.14, 2.79, -2.76], ["Ga", -2.82, 2.76, -0.06], ["Ga", -2.82, 0.12, -2.77], ["Ga", -2.92, 0.11, 2.72]]}}}, "notes": {"on all the methods": ["Charges from +3 to −3 were calculated, in a supercell of 54 atoms whose images lie 11.6 Å apart. There, at one mean-value k-point, away from Γ, VASP relaxed 109 defect structures with PBEsol, and then, with r²SCAN, the best at each charge that the defect held. A relaxation stops, often at its first step in the second functional, once it is predicted to gain under 4 meV more in the first or 8 meV in the second (16 after its first step), and that gain is counted. One that runs out of steps may have up to 50 meV left. The size correction (after Kumagai and Oba) uses a static permittivity of 11.4. Of the structures in PBEsol, 64 began from random places, at charges of +3, +2, +1, 0, −1 and −2, and two of these came to no usable end. Where PBEsol left other forms near the best there, the lowest few were relaxed in r²SCAN too. Last, twelve in PBEsol began from the best structure of a nearby charge. That stage, with its finds carried to nearby charges, lowered the first supercell's own state by 0.56 eV at +1, 0.59 eV at 0, 1.07 eV at −1 and 0.57 eV at −2. Since the first supercell's size can decide between close structures, one more of them, at a charge of −1, was relaxed in r²SCAN in a larger one too. No clearly lower state came of that. After all that, two more structures were supplied, since other runs of ours suggested a lower state or a further stable charge. At 0 and −1 there were two that we had reached by relaxations, at this charge or others, from a starting structure with the guest in a host atom's place and that atom beside it. Each was relaxed in r²SCAN in the first supercell and, if it was sound there, in the larger one, which decides. That lowered r²SCAN's own state by 0.44 eV at 0 and 0.80 eV at −1. Each form that we had reached so was also tried in PBEsol at any nearby charge where it seemed promising, and only the best were supplied.", "But for what was supplied, only its likeliest places and some random ones were calculated, so a lower one may have been missed.", "A guest that takes a host atom's site, and leaves that atom between the others, can count as this defect too, but the search often misses such forms. The values aren't compared with those of the two as separate defects, which may cost less.", "At a charge of +1 and −1 it has in effect taken one Ga's site in the first supercell, so the atom without a site is the host's.", "Only the nearest neighbours are listed, so longer bonds may be left out.", "Every value leaves out spin–orbit coupling, which in r²SCAN narrows the host's gap by 0.03 eV (1%).", "The host was relaxed with its symmetry kept. On a coarser k-mesh that both codes took, VASP's gap with the supercell's PAW files differs from our DFT code's in HSE06 by +0.000 eV (+0.0%), and in DD-RSH-CAM by +0.011 eV (+0.5%).", "DD-RSH-CAM's share of exact exchange comes from the electronic permittivity in r²SCAN, and wasn't made self-consistent. Fitted to the screening in the random-phase approximation on r²SCAN's bands, its inverse range is 1.25 Å⁻¹.", "The search can still miss a lower structure. In 91 settled defects of a random sample, twelve further random starting structures at each charge that they held lowered the least energy at some Fermi level by over 0.1 eV in 11, in r²SCAN's first supercell. The median of those falls was 0.4 eV (17% of the gap), and the largest 1.9 eV. Counting unstable charges too, 27 of 424 states fell by over 0.1 eV. This record's values include no such further random structures.", "To scale any error here, 0.1 eV is 4.4% of this crystal's gap in HSE06. The tests and other runs of ours that the methods' notes cite mostly used earlier builds of the programs."], "on r²SCAN": ["Aligned by the mean electrostatic potential, HSE06's valence-band top lies 0.25 eV below r²SCAN's, and its conduction-band bottom 0.16 eV above r²SCAN's, whose gap is 1.85 eV with the supercell's settings. Unless it is said below, a deep level stays put while those edges move, so its depth changes by that edge's shift.", "With r²SCAN, VASP also relaxed the states that are stable or nearly so in a larger supercell, of 128 atoms whose images lie 15.4 Å apart, and corrected them likewise. That changed their energies by −0.10 eV at +3, +0.06 eV at +2, −0.04 eV at +1, +0.03 eV at 0 and +0.10 eV at −1. The results include those changes, while the structures and the relaxation that follows a capture are the first cell's. Any other charge takes the change of the nearest one that was repeated. Counting from the valence-band top, the first cell alone gave (+3/+2) at 0.53 eV; (+2/+1) at 0.55 eV; (+1/−1) at 1.68 eV.", "The level (+3/+1) takes more than one electron at once (negative U), and there the charge +2 lies 0.12 eV higher. The level (+1/−1) takes more than one electron at once (negative U), and there the charge 0 lies 0.16 eV higher.", "At a charge of +3, it has 4 P at 2.34 to 2.37 Å. At a charge of +1, it has 4 P at 2.31 to 2.42 Å and 1 Ga at 2.52 Å, and one Ga atom has moved 2.4 Å away from it. At a charge of −1, it has 4 P at 2.35 to 2.40 Å and 1 Ga at 2.62 Å, and one Ga atom has moved 2.8 Å away from it.", "From its element at 0 K, whatever else that would form, it costs 0.44 eV less.", "At a charge of +3 the defect can capture an electron from the conduction-band bottom, which frees 1.57 eV. The atoms then move, by 0.8 amu^½ Å in mass-weighted distance, and give 0.07 eV to phonons, so the emission peaks at 1.50 eV. They relax too little within the cell for the phonons' energy to be told from noise, but by a classical estimate the band is 0.14 eV wide at half its height at 300 K. As it came, that energy is 33 meV, for a Huang–Rhys factor of 2.0, which is only for information. The two states' parabolas cross 8.6 eV up, which is the classical barrier to capture without light. Any error in HSE06's gap passes into these energies. This capture is at the level (+3/+2), 0.69 eV above the valence-band top and 1.57 eV below the conduction-band bottom. That isn't among the levels above, since the state at a charge of +2 misses being stable by 0.12 eV where it comes nearest. In that state, with one unpaired electron and 55% of the atoms' spin on one Al and two Ga, it has 4 P at 2.38 Å and 6 Ga at 2.85 Å. With so little relaxation the barrier can't be told from noise either. In our tests of an earlier version of this method in GaN, emission peaks were 0.15 to 0.9 eV too low, or 4 to 26% of its gap.", "With the Fermi level at the valence-band top, the formation energy is 9.57 eV at a charge of −2 and 12.59 eV at −3. By these runs those charges are never stable, and in a larger cell the defect may not keep them.", "The size correction reaches 1.9 eV in the first supercell, so the energy at a charge of +3 is less sure.", "The chemical potentials rest on energies at 0 K in r²SCAN, by our DFT code, of the elements, the host and any competing phases, each relaxed within its symmetry and searched for lower magnetic states in small cells. Those phases were picked from lists of known and predicted crystals by earlier calculations and learned potentials' estimates, so one may have been missed. Unmeasured cells that seem to be only the host with a little of the guest weren't counted."], "on HSE06": ["Our DFT code then relaxed the perfect cell and nine of the defect's structures in HSE06, on the same lattice. The perfect cell's atoms hardly moved. The valence-band top is the perfect cell's highest level, moved by HSE06's step from its k-point to the true top, and the gap of 2.3 eV is HSE06's by our DFT code.", "At each structure's end our DFT code searched for a lower electronic state, with the net spin free. The atoms were held in that search, so it can miss a state that is lower only once they have moved. For the states that count it found none more than 0.03 eV lower.", "Last, this hybrid relaxed the defect straight from each supplied structure. At 0 and −1 that gave the state that counts, whose gain on relaxing is from there.", "With r²SCAN, VASP also relaxed the states that are stable or nearly so in a larger supercell, of 128 atoms whose images lie 15.4 Å apart, and corrected them likewise. That changed their energies by −0.10 eV at +3, +0.06 eV at +2, −0.04 eV at +1, +0.03 eV at 0 and +0.10 eV at −1. HSE06 wasn't run in that cell, and its energies at those charges are given the same changes. Any other charge takes the change of the nearest one that was repeated.", "As the Fermi level rises through the gap, the defect's charge goes from +3 to +1, then −1. (+3/+1) lies 0.64 eV above the valence-band top and 1.62 eV below the conduction-band bottom. It takes more than one electron at once (negative U), and there the charge +2 lies 0.13 eV higher. (+1/−1) lies 1.79 eV above the valence-band top and 0.47 eV below the conduction-band bottom. It takes more than one electron at once (negative U), and there the charge 0 lies 0.18 eV higher.", "Counting from the valence-band top, the study from r²SCAN's energies, in the same gap, has (+3/+1) at 0.57 eV; (+1/−1) at 1.75 eV.", "At a charge of +3, it has 4 P at 2.37 Å and 1 Ga at 2.87 Å. At a charge of +1, it has 4 P at 2.31 to 2.42 Å and 1 Ga at 2.54 Å, and one Ga atom has moved 2.4 Å away from it. At a charge of −1, it has 4 P at 2.35 to 2.39 Å and 1 Ga at 2.62 Å, and one Ga atom has moved 2.8 Å away from it.", "The defect's own relaxation in HSE06 gained 0.00 eV at +3, 0.00 eV at +2, 0.01 eV at +1, 0.01 eV at 0, 0.00 eV at −1, 0.01 eV at −2 and 0.02 eV at −3.", "The following capture's numbers are only for information, and aren't settled, since one of its two states isn't counted as stable. At a charge of +3 the defect can capture an electron from the conduction-band bottom, which frees 1.49 eV. The atoms then move, by 0.9 amu^½ Å in mass-weighted distance, and give 0.08 eV to phonons, so the emission peaks at 1.42 eV. They relax too little within the cell for the phonons' energy to be told from noise, but by a classical estimate the band is 0.15 eV wide at half its height at 300 K. As it came, that energy is 32 meV, for a Huang–Rhys factor of 2.3, which is only for information. The two states' parabolas cross 6.7 eV up, which is the classical barrier to capture without light. Any error in HSE06's gap passes into these energies. This capture is at the level (+3/+2), 0.77 eV above the valence-band top and 1.49 eV below the conduction-band bottom. That isn't among the levels above, since the state at a charge of +2 misses being stable by 0.13 eV where it comes nearest. In that state, with one unpaired electron and 35% of the atoms' spin on one Al and two Ga, it has 4 P at 2.38 Å and 6 Ga at 2.85 Å."], "on DD-RSH-CAM": ["Our DFT code then relaxed the perfect cell and nine of the defect's structures in DD-RSH-CAM, on the same lattice. The perfect cell's atoms hardly moved. The valence-band top is the perfect cell's highest level, moved by DD-RSH-CAM's step from its k-point to the true top, and the gap of 2.3 eV is DD-RSH-CAM's by our DFT code. DD-RSH-CAM's share of exact exchange falls from 100% at short range to 11% at long range, which is the inverse of the crystal's electronic permittivity, and is half way between at 0.4 Å.", "At each structure's end our DFT code searched for a lower electronic state, with the net spin free. The atoms were held in that search, so it can miss a state that is lower only once they have moved. For the states that count it found none more than 0.03 eV lower.", "Last, this hybrid relaxed the defect straight from each supplied structure. At 0 and −1 that gave the state that counts, whose gain on relaxing is from there.", "With r²SCAN, VASP also relaxed the states that are stable or nearly so in a larger supercell, of 128 atoms whose images lie 15.4 Å apart, and corrected them likewise. That changed their energies by −0.10 eV at +3, +0.06 eV at +2, −0.04 eV at +1, +0.03 eV at 0 and +0.10 eV at −1. DD-RSH-CAM wasn't run in that cell, and its energies at those charges are given the same changes. Any other charge takes the change of the nearest one that was repeated.", "As the Fermi level rises through the gap, the defect's charge goes from +3 to +1, then −1. (+3/+1) lies 0.72 eV above the valence-band top and 1.59 eV below the conduction-band bottom. It takes more than one electron at once, but there the charge +2 lies 0.09 eV higher, so near that a negative U isn't shown. (+1/−1) lies 1.85 eV above the valence-band top and 0.46 eV below the conduction-band bottom. It takes more than one electron at once (negative U), and there the charge 0 lies 0.20 eV higher.", "Counting from the valence-band top, the study from r²SCAN's energies, in HSE06's gap of 2.3 eV, has (+3/+1) at 0.57 eV; (+1/−1) at 1.75 eV. That puts (+3/+1) 1.69 eV and (+1/−1) 0.51 eV below HSE06's conduction-band bottom.", "At a charge of +3, it has 4 P at 2.36 Å. At a charge of +1, it has 4 P at 2.30 to 2.41 Å and 1 Ga at 2.54 Å, and one Ga atom has moved 2.4 Å away from it. At a charge of −1, it has 4 P at 2.34 to 2.38 Å and 1 Ga at 2.63 Å, and one Ga atom has moved 2.8 Å away from it.", "The defect's own relaxation in DD-RSH-CAM gained 0.00 eV at +3, 0.00 eV at +2, 0.03 eV at +1, 0.02 eV at 0, 0.01 eV at −1, 0.02 eV at −2 and 0.04 eV at −3.", "The following capture's numbers are only for information, and aren't settled, since one of its two states isn't counted as stable. At a charge of +3 the defect can capture an electron from the conduction-band bottom, which frees 1.50 eV. The atoms then move, by 0.9 amu^½ Å in mass-weighted distance, and give 0.08 eV to phonons, so the emission peaks at 1.42 eV. They relax too little within the cell for the phonons' energy to be told from noise, but by a classical estimate the band is 0.15 eV wide at half its height at 300 K. As it came, that energy is 33 meV, for a Huang–Rhys factor of 2.4, which is only for information. The two states' parabolas cross 6.6 eV up, which is the classical barrier to capture without light. Any error in DD-RSH-CAM's gap passes into these energies. This capture is at the level (+3/+2), 0.81 eV above the valence-band top and 1.50 eV below the conduction-band bottom. That isn't among the levels above, since the state at a charge of +2 misses being stable by 0.09 eV where it comes nearest. In that state, with one unpaired electron and 35% of the atoms' spin on one Al and two Ga, it has 4 P at 2.38 Å and 6 Ga at 2.85 Å."]}, "run_times": ["HSE06 single point, with a search for lower states, in our DFT code, 2 runs (54 to 55 atoms): 87 to 155 s each on 8 vCPUs (AMD EPYC, Intel Xeon).", "HSE06 relaxation, with a search for lower states, in our DFT code, 8 runs (54 to 55 atoms): 44 to 352 s each on 8 vCPUs (AMD EPYC, Intel Xeon).", "HSE06 band edges of the host in our DFT code (2 atoms): 6 s on 16 vCPUs (AMD EPYC).", "DD-RSH-CAM single point, with a search for lower states, in our DFT code, 2 runs (54 to 55 atoms): 125 to 559 s each on 8 vCPUs (AMD EPYC, Intel Xeon).", "DD-RSH-CAM relaxation, with a search for lower states, in our DFT code, 8 runs (54 to 55 atoms): 57 to 799 s each on 8 vCPUs (AMD EPYC, Intel Xeon).", "DD-RSH-CAM band edges of the host in our DFT code (2 atoms): 6 s on 16 vCPUs (AMD EPYC).", "HSE06 relaxation, with a search for lower states, in our DFT code, 2 runs (55 atoms): 12 to 14 s each on one H100.", "DD-RSH-CAM relaxation, with a search for lower states, in our DFT code, 2 runs (55 atoms): 16 to 17 s each on one H100.", "HSE06 single point of a reference in our DFT code (1 atoms): 11 s on 8 vCPUs (AMD EPYC).", "r²SCAN single point, with a search for lower states, in our DFT code, 4 runs (54 to 55 atoms): 22 to 42 s each on 8 vCPUs (AMD EPYC, Intel Xeon).", "r²SCAN single point of a reference in our DFT code (1 atoms): 7 s on 8 vCPUs (Intel Xeon)."]}